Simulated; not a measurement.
{"title": "SOCl₂ breaking its S–Cl bond, on bare Si(100), with buckled dimers (p(2×2))", "sort": "an etchant's dissociation", "process": "chemical etching, by neutral molecules or atoms in a vacuum, with no ions, light or solvent", "equation": "the surface + SOCl₂(g) → Cl (on 1 Si) + SOCl (on 1 Si)", "notation": "A star marks an atom that is bound to the rest of the solid, a dot a dangling bond, and (g) one molecule or atom in the gas.", "surface": "bare Si(100), with buckled dimers (p(2×2)).", "molecules": ["SOCl₂, thionyl chloride"], "series": [{"series": "A molecule breaks one of its bonds on a bare surface (the surface: bare Si(100), with buckled dimers (p(2×2)))", "what_changes": "the etchant", "here": "SOCl₂"}, {"series": "A molecule breaks one of its bonds on a bare surface (the etchant: SOCl₂)", "what_changes": "the surface and its site", "here": "bare Si(100), with buckled dimers (p(2×2))"}], "method": {"slab": "The slab was cut from the bulk crystal, with 7 atomic layers and an H-capped back. The lowest 2 layers and their H are held. For this record DFT relaxed all but the 32 held atoms of the slab's 72 (Si₅₆H₁₆), in a periodic cell of 10.87 by 10.87 Å at 90° (1.18 nm²) that is 27.5 Å high. The cell's sides and the held atoms' places were set beforehand, with our DFT code, another plane-wave PAW code.", "dft": "Plane-wave PAW DFT in VASP 6.6.1, with a cutoff of 500 eV, a 2×2 mesh of k-points shifted from Γ by 0.5 and 0.5 of a step, Gaussian smearing of 0.01 eV and a dipole correction. Each gas is one molecule in a box, at the same cutoff. The PAW datasets are VASP's Cl_h, H_GW, O_GW_new, S_h and Si, whose projectors are applied in real space on slabs. Structures were converged on r²SCAN+rVV10's own forces, to 0.03 eV/Å unless a doubt says otherwise, by our optimiser, in which a learned potential only chooses the next point. Each energy is then a single point from a fresh start, with its total moment held at a whole number. Where a closed shell on a slab had orbitals that polarise easily, or a narrow gap, a start with opposed moments was tried too, and a triplet if that won, if the gap was narrow or, in r²SCAN+rVV10, if one atom had filled and empty levels close together. A molecule with a small gap was tried at other total moments. Other methods began from r²SCAN+rVV10's moments, and on a slab kept an open shell's total. The lowest state is given, and that search can miss a lower one. The values in HSE06-D3(BJ), rev-vdW-DF2 and RPBE are such single points on r²SCAN+rVV10's structures, and not those methods' own minima or saddles. RPBE has no dispersion term, so can put a state that dispersion binds, as it does a large adsorbed molecule, far too high. Short launches in RPBE start each run, seed its spins, and print the charges of r²SCAN+rVV10's orbitals, which they then hold still. Their energies and forces, of which VASP can warn, aren't used. HSE06's exact exchange is on VASP's coarser grid (PRECFOCK = Fast), which by an estimate puts about 1% of such cases off by 0.02 to 0.05 eV, or over 10% of a small value.", "search": "Paths were searched with the potential PET-MAD (PET-MAD-S 1.6, learned from r²SCAN without spin), with D3(BJ) added. From 8 choices of reacting atoms it relaxed 80 poses with the bonds half made, tried to climb from 16 of them to saddles, and drove the bonds from 10 other starts, and found 8 paths, repeats included. The choices were of these sorts: with only Cl drawn to Si; with Cl drawn to Si and S to Si. One of the lowest paths was then tried in DFT. A lower path, or another reaction altogether, may exist. Any barrier between the gas and the path's start wasn't searched for in DFT. Beside those counts, a second search from 40 new starts, with another learned potential, offered DFT no further path. The lowest product was also sought by a second search, from new starts.", "zero_point_terms": "They are harmonic, from the vibrations of 8 atoms at and around the reacting bonds, with all the others held. DFT's are from central differences of 0.03 Å, which soften the turning of an X–H, so that a free H₂'s or HF's reads up to about 200i cm⁻¹. "}, "known_errors": ["This sort of step hasn't been checked against measurements. Where 17 saddles from the same search were set against experiments, mostly for small molecules on silicon and metals, r²SCAN+rVV10's energy from the gas was off by 0.38 eV on average (70% of their mean size), and too low in 16. These checks, and any counts of repeated searches, are from calculations in our DFT code, another code. The quickest 26 of 28 steps that were searched afresh in both codes had the same sort of outcome, though in one a search found only a part of the path. Their r²SCAN+rVV10 barriers and other energies differed by a mean 0.018 eV (under 2%), and by at most 0.05 eV but for two reaction energies (0.13 and 0.28 eV), whose searches probably found different products. The other 2 weren't compared.", "In a random 44 steps with a whole barrier, a harder search from another seed moved that by a mean 0.04 eV (3%), and lowered no highest saddle by over 0.05 eV, but in two it found only a barrier 0.3 or 0.5 eV (5 or 48%) higher. Of eight with a partial or stray path, it lowered one by 1.05 eV (75% of those barriers' mean). Of 11 with no barrier, it gave a saddle in one. ", "Energies are electronic ones, extrapolated to no smearing, with no zero-point, thermal or entropy terms and no spin–orbit coupling. They hold for this slab and coverage, and the slab's size wasn't varied for this case."], "doubts": ["The p(2×2) buckling stands in for the real face's closely related c(4×2)."], "reacting_bonds": {"mechanism_searched": "One S–Cl bond parts. The halves were drawn towards open atoms of the surface, but are free to end anywhere, or to part further.", "site_and_mechanism": "with only Cl drawn to Si", "bonds_to_break": ["Cl75–S73"], "pairs_that_the_search_drew_together": ["Si49–Cl75"]}, "outcome": "No barrier was found along this path. DFT followed it downhill to the reacted state. It starts 0.22 eV below the reactants apart, with the gas's nearest atom 3.7 Å from one of the surface's. The gas can also stay whole, as the adsorbed complex, and the barrier from that is unknown. The lowest product found with no other bond of the gas parted is Cl (on 1 Si) + SOCl (on 2 Si).", "values": [{"quantity": "barrier from the path's start to its end", "definition": "No saddle was found, in r²SCAN+rVV10. The other methods didn't test that.", "eV": {"r²SCAN+rVV10": 0.0}}, {"quantity": "adsorption energy", "definition": "The energy of the adsorbed complex less that of the reactants apart. It's negative where the gas binds, before any of its bonds parts. In that state it already has chemical bonds to the surface (Si50–S73 at 2.56 Å and Si53–O74 at 1.77 Å). Only places near the reacting sites were searched.", "eV": {"r²SCAN+rVV10": -1.35, "HSE06-D3(BJ)": -1.35, "rev-vdW-DF2": -1.27, "RPBE": -0.52}, "agreement": "The slab's 3 methods with dispersion agree on the sign, and span 0.08 eV, or 6% of r²SCAN+rVV10's value. RPBE, without dispersion, has the same sign as r²SCAN+rVV10.", "zero_point_term_to_add_eV": {"r²SCAN+rVV10": 0.02}}, {"quantity": "reaction energy", "definition": "The energy of the path's end less that of the reactants apart. It's negative where the step releases energy. The product is the minimum in which this path ends, and may not be the lowest.", "eV": {"r²SCAN+rVV10": -2.99, "HSE06-D3(BJ)": -3.07, "rev-vdW-DF2": -2.77, "RPBE": -1.82}, "agreement": "The slab's 3 methods with dispersion agree on the sign, and span 0.30 eV, or 10% of r²SCAN+rVV10's value. RPBE, without dispersion, has the same sign as r²SCAN+rVV10.", "zero_point_term_to_add_eV": {"r²SCAN+rVV10": 0.03}}, {"quantity": "reaction energy to the lowest product found", "definition": "The energy of the same bond's splitting, to the lowest product of a separate search over sites and conformers, which a learned potential proposed and DFT relaxed. No path to that product was calculated. This case's series take this value. Its route or site: with Cl drawn to Si and S to Si. In it Si50 is bonded to Cl75, Si42, Si41 and Si53; Si52 is bonded to S73, Si44, Si49 and Si43; S73 is bonded to O74, Cl76 and Si52; Cl75 is bonded to Si50.", "eV": {"r²SCAN+rVV10": -3.95, "HSE06-D3(BJ)": -4.06, "rev-vdW-DF2": -3.68, "RPBE": -2.81}, "agreement": "The slab's 3 methods with dispersion agree on the sign, and span 0.38 eV, or 10% of r²SCAN+rVV10's value. RPBE, without dispersion, has the same sign as r²SCAN+rVV10."}], "notes": ["HSE06-D3(BJ)'s values, and any that build on them, are less sure for the path's end, where r²SCAN+rVV10's gap is under 0.3 eV, since exact exchange on so few k-points can open a false gap."], "states": {"about": "All of these are r²SCAN+rVV10's, unless a key names another method. An atom's number is its place in the cell, and a bonded neighbour is any atom within about 1.3 times the sum of the covalent radii, which at a saddle can be a mere contact. Energies count from the surface before the step, with any arriving gas far away. A slab's gap and edges are those of the whole thin slab at its k-points, surface states and underside included, so they aren't the material's own. Those points omit Γ, so they can overstate even the slab's gap, and serve only to compare states. Where a molecule has no bound empty level, its LUMO is a state of its box. The dipole is the whole cell's, and is positive where its positive end is on top. Bader's charges are left out where their basins were doubtful, and on a slab with covalent bonds between like atoms, where their signs can mislead. Hirshfeld's are on another scale, and are usually several times smaller. ", "in_order": [{"state": "the surface before the step", "is": "a minimum", "bonded_neighbours_Å": {"Si49": "Si48 2.33, Si41 2.33, Si52 2.34"}, "hirshfeld_charges_e": {"Si49": 0.1}, "gap_eV": {"r²SCAN+rVV10": 0.44, "HSE06-D3(BJ)": 0.8}, "band_edges_from_the_vacuum_eV": {"r²SCAN+rVV10": {"highest_filled": -5.35, "lowest_empty": -4.9}, "HSE06-D3(BJ)": {"highest_filled": -5.5, "lowest_empty": -4.7}}, "dipole_e_Å": -0.22}, {"state": "the arriving gas", "is": "a molecule of SOCl₂", "lengths_Å": {"Cl75–S73": 2.09}, "bonded_neighbours_Å": {"S73": "O74 1.43, Cl76 2.09, Cl75 2.09", "Cl75": "S73 2.09"}, "hirshfeld_charges_e": {"S73": 0.39, "Cl75": -0.08}, "homo_lumo_gap_eV": {"r²SCAN+rVV10": 4.42, "HSE06-D3(BJ)": 5.37}}, {"state": "the adsorbed complex", "is": "a minimum off the path, the lowest that was found with the gas whole, which may lie at another site", "energy_eV": -1.35, "lengths_Å": {"Cl75–S73": 2.04, "O74–Si53": 1.77, "S73–Si50": 2.56}, "bonded_neighbours_Å": {"Si50": "Si42 2.34, Si41 2.34, Si53 2.34, S73 2.56", "Si53": "O74 1.77, Si50 2.34, Si44 2.35, Si45 2.35", "S73": "O74 1.58, Cl75 2.04, Cl76 2.34, Si50 2.56", "O74": "S73 1.58, Si53 1.77", "Cl75": "S73 2.04"}, "hirshfeld_charges_e": {"Si50": -0.02, "Si53": 0.12, "S73": 0.33, "O74": -0.19, "Cl75": 0.01}, "gap_eV": {"r²SCAN+rVV10": 0.59, "HSE06-D3(BJ)": 0.94}, "dipole_e_Å": -0.78, "other_bonds_since_the_reactants": "Si50–S73 and Si53–O74 formed"}, {"state": "the path's start", "is": "no minimum, but the point from which DFT's free relaxation began, as the potential's search placed it", "energy_eV": -0.22, "lengths_Å": {"Cl75–S73": 2.11, "Si49–Cl75": 3.65}}, {"state": "the path's end", "is": "a minimum", "energy_eV": -2.99, "lengths_Å": {"Cl75–S73": 3.98, "Si49–Cl75": 2.07}, "bonded_neighbours_Å": {"Si49": "Cl75 2.07, Si48 2.35, Si41 2.35, Si52 2.37", "S73": "O74 1.49, Cl76 2.12, Si54 2.29", "Cl75": "Si49 2.07"}, "hirshfeld_charges_e": {"Si49": 0.11, "S73": 0.25, "Cl75": -0.1}, "gap_eV": {"r²SCAN+rVV10": 0.26, "HSE06-D3(BJ)": 0.6}, "dipole_e_Å": -0.39, "other_bonds_since_the_reactants": "Si54–S73 formed"}]}, "structures": {"about": "Positions in Å of the reacting groups and the atoms that hold them, with the vacuum along +z. The minima and saddles are r²SCAN+rVV10's. The slab is periodic in its plane, so two bonded atoms may be printed a cell apart.", "the path's start": "Si41 4.22 6.80 13.76; Si48 1.36 3.93 13.76; Si49 3.41 4.75 14.51; Si52 4.98 3.17 15.22; Si54 -0.45 8.60 15.20; S73 2.09 6.51 19.27; O74 1.13 7.15 18.41; Cl75 3.05 5.00 18.14; Cl76 1.03 5.26 20.58", "the path's end": "Si41 4.17 6.80 13.78; Si48 1.37 4.02 13.80; Si49 3.15 5.03 14.94; Si52 4.78 3.38 14.43; Si54 -0.76 8.86 14.85; S73 0.21 7.67 16.54; O74 0.79 6.54 15.76; Cl75 3.21 5.09 17.01; Cl76 -1.57 6.99 17.45"}, "run_times": ["search for the step's paths with the learned potential PET-MAD and D3(BJ) (76 atoms): 2,142 s on 16 vCPUs (AMD EPYC).", "starts for a second search with the learned potential PET-MAD and D3(BJ) (76 atoms): 258 s on 8 vCPUs (AMD EPYC).", "searches for saddles and their ends with a learned potential, and not DFT (76 atoms): 118 s on one shared H100.", "r²SCAN+rVV10 relaxation in VASP, with the learned potential PET-MAD choosing the steps, 6 runs (72 to 76 atoms): 232 to 1,136 s each on 32 vCPUs (AMD EPYC, Intel Xeon).", "r²SCAN+rVV10 single point in VASP, after a rough start in RPBE, 8 runs (72 to 76 atoms): 552 to 2,221 s each on 32 vCPUs (AMD EPYC, Intel Xeon).", "r²SCAN+rVV10 relaxation of a molecule in VASP, with the learned potential PET-MAD choosing the steps (4 atoms): 264 s on 8 vCPUs (Intel Xeon).", "r²SCAN+rVV10 single point of a molecule in VASP, after a rough start in RPBE (4 atoms): 111 s on 8 vCPUs (AMD EPYC).", "r²SCAN+rVV10 search for saddles and their ends in VASP, with the learned potential PET-MAD choosing the steps (76 atoms): 3,708 s on 32 vCPUs (AMD EPYC).", "search for the lowest product with the learned potential PET-MAD and D3(BJ) (76 atoms): 240 s on 16 vCPUs (Intel Xeon).", "first guesses at the step's saddles with the learned potential PET-MAD and D3(BJ) (76 atoms): 186 s on 16 vCPUs (Intel Xeon).", "relaxations with a learned potential, and not DFT (76 atoms): 39 s on one shared H100.", "checks of the proposed structures with the learned potential PET-MAD and D3(BJ) (76 atoms): 16 s on 8 vCPUs (Intel Xeon).", "rev-vdW-DF2 single point in VASP, after a rough start in RPBE, 4 runs (72 to 76 atoms): 519 to 1,371 s each on 16 vCPUs (AMD EPYC, Intel Xeon).", "RPBE single point in VASP, after a rough start in RPBE, 4 runs (72 to 76 atoms): 449 to 660 s each on 16 vCPUs (AMD EPYC, Intel Xeon).", "HSE06-D3(BJ) single point in VASP, after a rough start in RPBE, 4 runs (72 to 76 atoms): 742 to 4,575 s each on 32 vCPUs (AMD EPYC, Intel Xeon).", "rev-vdW-DF2 single point of a molecule in VASP, after a rough start in RPBE (4 atoms): 52 s on 8 vCPUs (AMD EPYC).", "RPBE single point of a molecule in VASP, after a rough start in RPBE (4 atoms): 28 s on 8 vCPUs (AMD EPYC).", "HSE06-D3(BJ) single point of a molecule in VASP, after a rough start in RPBE (4 atoms): 40 s on 8 vCPUs (AMD EPYC).", "r²SCAN+rVV10 force constants by finite differences in VASP, 3 runs (72 to 76 atoms): 2,871 to 3,939 s each on 32 vCPUs (AMD EPYC, Intel Xeon).", "r²SCAN+rVV10 force constants by finite differences in VASP (4 atoms): 886 s on 8 vCPUs (AMD EPYC)."]}